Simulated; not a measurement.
{"formula": "BaAl2Ge2O8", "space_group": "C2/c", "property": "point defect", "of": {"defect": "F on O's site", "site": ["O", "8f", 0.0524, 0.1238, 0.9919]}, "method": {"name": "HSE06 supercell at one k-point, with the atoms held where r²SCAN left them after a search in PBEsol, and corrected for its size", "program": "VASP 6.6.1, with our DFT code for the band gap and the permittivities, and pydefect 0.10.1 for the correction", "known_error": "Twenty donors' levels were 0.13 eV from measured ones on average, but the eight deeper than 0.1 eV were 0.3 off and the worst 1.2."}, "notes": ["Only the nearest neighbours are listed, so longer bonds may be left out.", "The remaining notes are on the crystal's structure and ground state.", "A real form can lie above another if it is made at high pressure or temperature. DFT can also misrank two forms, as r²SCAN puts rutile above anatase, and hcp Co above bcc.", "The gap in r²SCAN is typically 20 to 30% too narrow, by our tests."], "caution": "Some of these results are doubtful; see the notes after them.", "values": {"host_band_gap_eV": 5.93, "stable_charges": [1, -1], "transition_levels": [{"charges": "+1/-1", "above_valence_band_eV": 4.11, "below_conduction_band_eV": 1.82}]}, "structure": {"cell": {"a": 13.64, "b": 13.405, "c": 8.829, "beta": 100.95}, "sites": [["Ba", "8f", 0.1843, 0.2497, 0.2112], ["Al", "8f", 0.0769, 0.1308, 0.5255], ["Al", "8f", 0.1367, 0.4305, 0.8914], ["Ge", "8f", 0.0769, 0.3677, 0.5228], ["Ge", "8f", 0.1389, 0.0693, 0.8946], ["O", "8f", 0.0518, 0.3742, 0.9916], ["O", "8f", 0.0524, 0.1238, 0.9919], ["O", "8f", 0.1053, 0.2489, 0.4606], ["O", "8f", 0.1226, 0.4408, 0.3889], ["O", "8f", 0.1267, 0.059, 0.3921], ["O", "8f", 0.142, 0.1192, 0.7142], ["O", "8f", 0.1425, 0.3809, 0.7107], ["O", "8f", 0.249, 0.3826, 0.9987]], "relaxed_in": "r²SCAN", "starting_structure": "a measured one from the Crystallography Open Database"}, "ground_state": {"method": "r²SCAN", "program": "our DFT code", "energy_above_hull_meV_per_atom": 8, "magnetic_order": "none"}, "notes_on_the_results": {"notes": ["Charges from +1 to −1 were calculated, in a supercell of 104 atoms whose images lie 12.1 Å apart. There, at one mean-value k-point, away from Γ, VASP relaxed twelve defect structures with PBEsol, and then, with r²SCAN, the best at each charge that the defect held. A relaxation stops, often at its first step in the second functional, once it is predicted to gain under 4 meV more in the first or 8 meV in the second, and that gain is counted. One that runs out of steps may have up to 50 meV left. The size correction (after Kumagai and Oba) uses a static permittivity of 6.1 to 9.1 by axis. Of three sites it is on the one that is lowest at a charge of +1, by 0.04 and 0.11 eV in PBEsol. Its other charges were started only there, and on another site its levels may differ. Of the eight sites that O has, only three were calculated.", "VASP then ran HSE06 on three of the defect's structures and on the perfect cell, with the atoms held. Those are the states that were stable in r²SCAN or might become so, and the hybrid hasn't tested any other charge. The valence-band top is the perfect cell's highest level, moved by r²SCAN's step from its k-point to the true top, and the gap of 5.9 eV is HSE06's by our DFT code.", "As the Fermi level rises through the gap, the defect's charge goes from +1 to −1. (+1/−1) lies 4.11 eV above the valence-band top and 1.82 eV below the conduction-band bottom. It takes more than one electron at once (negative U), and there the charge 0 lies 0.18 eV higher.", "Counting from the valence-band top, the study from r²SCAN's energies, in the same gap, has (+1/−1) at 4.02 eV.", "At a charge of +1, it has 1 Al at 1.81 Å and 1 Ge at 1.93 Å, where O had 1 Al at 1.74 Å and 1 Ge at 1.75 Å. At a charge of −1, it has 1 Al at 1.77 Å and 1 Ba at 2.56 Å, where O had 1 Al at 1.74 Å and 1 Ge at 1.75 Å (of which 1 Ge is now 3.09 Å away), and lies 1.7 Å off the site.", "HSE06 often makes so wide a gap too narrow, by a few tenths of an eV or, in the widest, by over 2 eV, so levels may lie further from one edge or both than is given, and one just inside the true gap may be missed.", "The remaining notes are on the crystal's structure and ground state.", "The crystal lies 8 meV per atom above another structure of this formula, one built by analogy with a form of BaAl₂Si₂O₈, in space group P2_1/c."]}, "run_times": {"this_property": ["Our DFT code, r²SCAN single point (52 atoms, 12 k-points): 11 s on 16 vCPUs (AMD EPYC).", "Our DFT code, HSE06 single point (52 atoms, 8 k-points): 2.9 min on 32 vCPUs (AMD EPYC).", "Our DFT code, r²SCAN single point with band energies (52 atoms, 30 k-points, bands at 4 k-points): 19 s on 16 vCPUs (AMD EPYC).", "Our DFT code, r²SCAN DFPT Γ-point phonons, permittivity and Born charges with their ground state (52 atoms, 12 k-points, further k-points of its own for the field's response): 3.9 min on 16 vCPUs (AMD EPYC).", "pydefect, finite-size charge corrections, 13 runs: 2 s each on 4 vCPUs, summing to 26 s.", "Its runs, timed or not, include those on the perfect crystal, and the semilocal search for the defect's structures."]}}